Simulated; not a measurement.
{"formula": "C7H4Cl5FOTi", "space_group": "P2_1/c", "property": "orbital make-up of the electronic states", "method": {"name": "r²SCAN+rVV10, with Löwdin's projections of the states", "program": "our DFT code", "known_error": "In our tests on 61 crystals, our DFT code and VASP agreed within 0.05 eV on a centre and 1 point on a share nine times in ten, but another choice of orbitals often changes a share by 10 to 60% of itself, and typically moves a centre by 0.1 eV, or by 0.3 for an early metal's d and 0.7 for a metal's p."}, "notes": ["Our DFT code projects the states on free atoms' orbitals, made orthogonal by Löwdin's method, and our own script averages over energy, so counts and shares are approximate.", "A shell's centre is the mean energy of the middle 80% of its filled states, over all its element's atoms, and its marks are the means around their 10% and 90% points. Its count includes its share of the bonds, so a formally empty shell has one too.", "What a shell has below the lowest energy that is counted, as in the 2s bands of N, O and F, is left out, so its count can be short.", "Energies are from the valence-band top, and states are counted down to −12 eV. A shell may have gaps between its marks, so its centre is a mean and needn't be a level. Weight in a distant band can pull a mark far out, and the centre too.", "The shares of the highest filled and the lowest empty state are means over any states that are degenerate with them. Those within 0.3 eV can differ, since a flatter band nearby can outweigh that state.", "The rest of the states lies in shells that aren't named, such as most elements' outer s, or in no orbital, as between the atoms. Most metals' empty p shells aren't projected on, so their neighbours' counts and shares take in part of that weight.", "The remaining notes are on the crystal's structure and ground state.", "In a crystal of molecules, the gap in r²SCAN+rVV10 was typically 35 to 45% narrower than by G₀W₀ in our tests."], "values": {"filled_shells": {"Ti 3d": {"electrons_per_atom": 2.2, "centre_eV": -2.71, "lower_mark_eV": -4.3, "upper_mark_eV": -1.6}, "H 1s": {"electrons_per_atom": 0.7, "centre_eV": -5.33, "lower_mark_eV": -9.3, "upper_mark_eV": -2.5}, "C 2p": {"electrons_per_atom": 2.6, "centre_eV": -4.61, "lower_mark_eV": -9.2, "upper_mark_eV": -0.5}, "O 2p": {"electrons_per_atom": 4.6, "centre_eV": -4.65, "lower_mark_eV": -8.4, "upper_mark_eV": -1.3}, "Cl 3p": {"electrons_per_atom": 5.3, "centre_eV": -2.04, "lower_mark_eV": -3.8, "upper_mark_eV": -0.9}, "F 2p": {"electrons_per_atom": 5.3, "centre_eV": -5.34, "lower_mark_eV": -8.7, "upper_mark_eV": -2.5}}, "shares_within_0.3_eV_of_the_valence_band_top_percent": {"C 2p": 80, "Cl 3p": 9, "F 2p": 6, "O 2p": 3, "the rest": 1}, "shares_within_0.3_eV_of_the_conduction_band_bottom_percent": {"Ti 3d": 75, "Cl 3p": 17, "C 2p": 5, "O 2p": 1, "the rest": 2}, "shares_of_the_highest_filled_state_percent": {"C 2p": 82, "Cl 3p": 10, "F 2p": 5, "O 2p": 2, "the rest": 1}, "shares_of_the_lowest_empty_state_percent": {"Ti 3d": 69, "Cl 3p": 14, "C 2p": 13, "O 2p": 1, "the rest": 2}}, "structure": {"cell": {"a": 6.968, "b": 18.408, "c": 9.361, "beta": 106.35}, "sites": [["Ti", "4e", 0.149, 0.0054, 0.2054], ["H", "4e", 0.268, 0.1826, 0.5943], ["H", "4e", 0.3282, 0.6721, 0.6628], ["H", "4e", 0.4388, 0.1097, 0.9568], ["H", "4e", 0.5065, 0.1215, 0.4792], ["C", "4e", 0.2133, 0.1698, 0.1049], ["C", "4e", 0.3402, 0.2096, 0.0338], ["C", "4e", 0.3564, 0.2144, 0.5389], ["C", "4e", 0.4021, 0.7225, 0.0959], ["C", "4e", 0.4172, 0.7023, 0.6053], ["C", "4e", 0.4544, 0.1683, 0.9613], ["C", "4e", 0.4882, 0.18, 0.4751], ["O", "4e", 0.2268, 0.1041, 0.1245], ["Cl", "4e", 0.036, 0.2182, 0.164], ["Cl", "4e", 0.0422, 0.6047, 0.7517], ["Cl", "4e", 0.0809, 0.0626, 0.3921], ["Cl", "4e", 0.1834, 0.536, 0.4583], ["Cl", "4e", 0.4776, 0.5145, 0.7984], ["F", "4e", 0.2765, 0.6895, 0.1595]], "relaxed_in": "r²SCAN+rVV10", "starting_structure": "a measured one from the Crystallography Open Database"}, "ground_state": {"method": "r²SCAN+rVV10", "program": "our DFT code", "energy_above_hull_meV_per_atom": 193, "magnetic_order": "none"}, "run_times": {"this_property": ["Our DFT code, r²SCAN+rVV10 single point with density of states (76 atoms, 36 k-points, 189-point k-mesh for the density of states): 5.0 min on 16 vCPUs (Intel Xeon)."]}}